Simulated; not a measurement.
{"series": "added O (1 for each (1×1) cell), on bare fcc (100) faces of the class: metal", "what_changes": "the material, and with it the slab's cell and thickness", "about": "These values are gathered from the members' own records, and the series may have further members that aren't given here. A pair of members is compared in the methods that have both. The methods disagree on it if two put it in opposite orders, each by more than any stated margin, and it's otherwise too close to tell if one is within that margin. Signs are counted likewise. A percentage is null where the mean size is within the margin. Agreement between methods doesn't show that they're right.", "quantities": [{"quantity": "the mean energy of 1/2 O₂(g) → O(surface), in eV", "methods_and_checks": [{"for": ["bare Ag(100), at 12.0 per nm²", "bare Al(100), at 12.6 per nm²", "bare Au(100), at 11.9 per nm²", "bare Cu(100), at 15.8 per nm²", "bare Ir(100), at 13.6 per nm²", "bare Pd(100), at 13.2 per nm²", "bare Rh(100), at 13.9 per nm²"], "about": "r²SCAN+rVV10, on the lowest structures that a search on learned potentials and DFT's relaxations found. A mean or a change counts from the starting surface. RPBE and rev-vdW-DF2 are single points on the r²SCAN+rVV10 structures and lattice, and of those only rev-vdW-DF2 has dispersion. The cell keeps the untreated lattice, so a modified layer can be strained. Energies have no zero-point, thermal or spin–orbit terms, and none is a barrier. Against measurements, r²SCAN+rVV10 overbound atoms on metals by a mean 12% of their bonds (28% for halogens), where RPBE erred by 5%, and its shifts of levels were off by 38%. Both missed our marks."}, {"for": ["bare Ni(100), at 16.7 per nm²"], "about": "r²SCAN+rVV10, on the lowest structures that a search on learned potentials and DFT's relaxations found. A mean or a change counts from the starting surface. The cell keeps the untreated lattice, so a modified layer can be strained. Energies have no zero-point, thermal or spin–orbit terms, and none is a barrier. Against measurements, r²SCAN+rVV10 overbound atoms on metals by a mean 12% of their bonds (28% for halogens), where RPBE erred by 5%, and its shifts of levels were off by 38%. Both missed our marks."}], "members": [{"member": "bare Ag(100), at 12.0 per nm²", "note": "Back bonds broken in the cell: 35. Added atoms that lie beneath a neighbour: 9. Atoms other than H, N, O, S and halogens that lie over 1.2 Å from the starting places that they best match: 10 Ag (up to 1.7 Å; 2 lifted by over 1.5 Å, and at most 1.6). With so many moved, another matching of the atoms could give far fewer broken and new bonds. New bonds among the surface's own atoms: 1 Ag–Ag.", "r²SCAN+rVV10": -0.62, "RPBE": -0.05, "rev-vdW-DF2": -0.46}, {"member": "bare Al(100), at 12.6 per nm²", "note": "Back bonds broken in the cell: 56. Added atoms that lie beneath a neighbour: 5. Atoms other than H, N, O, S and halogens that lie over 1.2 Å from the starting places that they best match: 16 Al (up to 2.3 Å). With so many moved, another matching of the atoms could give far fewer broken and new bonds. New bonds among the surface's own atoms: 14 Al–Al.", "r²SCAN+rVV10": -5.07, "RPBE": -4.29, "rev-vdW-DF2": -4.91}, {"member": "bare Au(100), at 11.9 per nm²", "note": "Back bonds broken in the cell: 38. Added atoms that lie beneath a neighbour: 0. Atoms other than H, N, O, S and halogens that lie over 1.2 Å from the starting places that they best match: 8 Au (up to 1.9 Å). With so many moved, another matching of the atoms could give far fewer broken and new bonds.", "r²SCAN+rVV10": -0.42, "RPBE": 0.05, "rev-vdW-DF2": -0.37}, {"member": "bare Cu(100), at 15.8 per nm²", "note": "Back bonds broken in the cell: 48. Added atoms that lie beneath a neighbour: 8. Atoms other than H, N, O, S and halogens that lie over 1.2 Å from the starting places that they best match: 8 Cu (up to 2.0 Å; 4 lifted by over 1.5 Å, and at most 1.7). With so many moved, another matching of the atoms could give far fewer broken and new bonds. New bonds among the surface's own atoms: 4 Cu–Cu. Its own record lists a doubt.", "r²SCAN+rVV10": -1.6, "RPBE": -0.94, "rev-vdW-DF2": -1.43}, {"member": "bare Ir(100), at 13.6 per nm²", "note": "The added atoms lie on the surface, and break none of its back bonds.", "r²SCAN+rVV10": -1.77, "RPBE": -1.27, "rev-vdW-DF2": -1.72}, {"member": "bare Ni(100), at 16.7 per nm²", "note": "Back bonds broken in the cell: 43. Added atoms that lie beneath a neighbour: 7. Atoms other than H, N, O, S and halogens that lie over 1.2 Å from the starting places that they best match: 7 Ni (up to 2.2 Å; 4 lifted by over 1.5 Å, and at most 2.1). New bonds among the surface's own atoms: 1 Ni–Ni. Its own record lists a doubt.", "r²SCAN+rVV10": -2.21, "RPBE": -1.3, "rev-vdW-DF2": -1.8}, {"member": "bare Pd(100), at 13.2 per nm²", "note": "Back bonds broken in the cell: 32. Added atoms that lie beneath a neighbour: 8. Atoms other than H, N, O, S and halogens that lie over 1.2 Å from the starting places that they best match: 8 Pd (up to 1.6 Å). With so many moved, another matching of the atoms could give far fewer broken and new bonds. New bonds among the surface's own atoms: 8 Pd–Pd. Its own record lists a doubt.", "r²SCAN+rVV10": -1.18, "RPBE": -0.5, "rev-vdW-DF2": -1.04}, {"member": "bare Rh(100), at 13.9 per nm²", "note": "Back bonds broken in the cell: 16. Added atoms that lie beneath a neighbour: 0. Atoms other than H, N, O, S and halogens that lie over 1.2 Å from the starting places that they best match: 8 Rh (up to 1.4 Å). With so many moved, another matching of the atoms could give far fewer broken and new bonds. New bonds among the surface's own atoms: 8 Rh–Rh. Its own record lists a doubt.", "r²SCAN+rVV10": -1.79, "RPBE": -1.18, "rev-vdW-DF2": -1.67}], "agreement": {"margin": 0.03, "all methods": {"on_each_member's_sign": {"agree": 7, "disagree": 1}, "on_each_pair's_order": {"agree": 26, "disagree": 0, "too_close_to_tell": 2}}, "RPBE against r²SCAN+rVV10": {"on_each_member's_sign": {"agree": 7, "disagree": 1}, "on_each_pair's_order": {"agree": 26, "disagree": 0, "too_close_to_tell": 2}, "mean_difference": 0.648, "mean_absolute_difference_as_percent_of_the_mean_size": 35.3, "mean_absolute_difference_in_changes_between_members_as_percent_of_their_mean_size": 11.4}, "rev-vdW-DF2 against r²SCAN+rVV10": {"on_each_member's_sign": {"agree": 8, "disagree": 0}, "on_each_pair's_order": {"agree": 27, "disagree": 0, "too_close_to_tell": 1}, "mean_difference": 0.158, "mean_absolute_difference_as_percent_of_the_mean_size": 8.6, "mean_absolute_difference_in_changes_between_members_as_percent_of_their_mean_size": 7.7}}}, {"quantity": "the change of the work function, in eV", "methods_and_checks": [{"for": ["bare Ag(100), at 12.0 per nm²", "bare Al(100), at 12.6 per nm²", "bare Au(100), at 11.9 per nm²", "bare Cu(100), at 15.8 per nm²", "bare Pd(100), at 13.2 per nm²", "bare Rh(100), at 13.9 per nm²"], "about": "r²SCAN+rVV10, on the lowest structures that a search on learned potentials and DFT's relaxations found. A mean or a change counts from the starting surface. RPBE and rev-vdW-DF2 are single points on the r²SCAN+rVV10 structures and lattice, and of those only rev-vdW-DF2 has dispersion. The cell keeps the untreated lattice, so a modified layer can be strained. Energies have no zero-point, thermal or spin–orbit terms, and none is a barrier. Against measurements, r²SCAN+rVV10 overbound atoms on metals by a mean 12% of their bonds (28% for halogens), where RPBE erred by 5%, and its shifts of levels were off by 38%. Both missed our marks. A rebuilt layer's shift of levels depends on the structure that its search ended in, which all the methods share. In 76 such layers a second search moved it by a mean 22% (0.24 eV) in r²SCAN+rVV10, and by up to 2 eV, with a change of sign. It moved 78 plain overlayers' shifts by a mean 4%, and seven of those by 0.05 to 0.5 eV."}, {"for": ["bare Ir(100), at 13.6 per nm²"], "about": "r²SCAN+rVV10, on the lowest structures that a search on learned potentials and DFT's relaxations found. A mean or a change counts from the starting surface. RPBE and rev-vdW-DF2 are single points on the r²SCAN+rVV10 structures and lattice, and of those only rev-vdW-DF2 has dispersion. The cell keeps the untreated lattice, so a modified layer can be strained. Energies have no zero-point, thermal or spin–orbit terms, and none is a barrier. Against measurements, r²SCAN+rVV10 overbound atoms on metals by a mean 12% of their bonds (28% for halogens), where RPBE erred by 5%, and its shifts of levels were off by 38%. Both missed our marks."}, {"for": ["bare Ni(100), at 16.7 per nm²"], "about": "r²SCAN+rVV10, on the lowest structures that a search on learned potentials and DFT's relaxations found. A mean or a change counts from the starting surface. The cell keeps the untreated lattice, so a modified layer can be strained. Energies have no zero-point, thermal or spin–orbit terms, and none is a barrier. Against measurements, r²SCAN+rVV10 overbound atoms on metals by a mean 12% of their bonds (28% for halogens), where RPBE erred by 5%, and its shifts of levels were off by 38%. Both missed our marks. A rebuilt layer's shift of levels depends on the structure that its search ended in, which all the methods share. In 76 such layers a second search moved it by a mean 22% (0.24 eV) in r²SCAN+rVV10, and by up to 2 eV, with a change of sign. It moved 78 plain overlayers' shifts by a mean 4%, and seven of those by 0.05 to 0.5 eV."}], "members": [{"member": "bare Ag(100), at 12.0 per nm²", "r²SCAN+rVV10": 0.36, "RPBE": 0.36, "rev-vdW-DF2": 0.36}, {"member": "bare Al(100), at 12.6 per nm²", "r²SCAN+rVV10": -0.53, "RPBE": -0.51, "rev-vdW-DF2": -0.4}, {"member": "bare Au(100), at 11.9 per nm²", "r²SCAN+rVV10": 1.21, "RPBE": 1.08, "rev-vdW-DF2": 1.03}, {"member": "bare Cu(100), at 15.8 per nm²", "note": "Its own record lists a doubt.", "r²SCAN+rVV10": 1.1, "RPBE": 1.06, "rev-vdW-DF2": 1.1}, {"member": "bare Ir(100), at 13.6 per nm²", "r²SCAN+rVV10": 1.83, "RPBE": 1.68, "rev-vdW-DF2": 1.68}, {"member": "bare Ni(100), at 16.7 per nm²", "note": "Its own record lists a doubt.", "r²SCAN+rVV10": -0.12, "RPBE": 0.01, "rev-vdW-DF2": 0.11}, {"member": "bare Pd(100), at 13.2 per nm²", "note": "Its own record lists a doubt.", "r²SCAN+rVV10": 1.08, "RPBE": 0.89, "rev-vdW-DF2": 0.86}, {"member": "bare Rh(100), at 13.9 per nm²", "note": "Its own record lists a doubt.", "r²SCAN+rVV10": 1.51, "RPBE": 1.32, "rev-vdW-DF2": 1.29}], "agreement": {"margin": 0.03, "RPBE against r²SCAN+rVV10": {"on_each_member's_sign": {"agree": 7, "disagree": 0, "too_close_to_tell": 1}, "on_each_pair's_order": {"agree": 26, "disagree": 0, "too_close_to_tell": 2}, "mean_difference": -0.0688, "mean_absolute_difference_as_percent_of_the_mean_size": 11.0, "mean_absolute_difference_in_changes_between_members_as_percent_of_their_mean_size": 14.1}, "rev-vdW-DF2 against r²SCAN+rVV10": {"on_each_member's_sign": {"agree": 7, "disagree": 1}, "on_each_pair's_order": {"agree": 26, "disagree": 1, "too_close_to_tell": 1}, "mean_difference": -0.0513, "mean_absolute_difference_as_percent_of_the_mean_size": 14.6, "mean_absolute_difference_in_changes_between_members_as_percent_of_their_mean_size": 20.5}}}]}